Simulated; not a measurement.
{"formula": "Tl2MnSb2S6", "space_group": "C2/m", "property": "plasma frequency and Fermi velocity", "method": {"name": "r²SCAN+rVV10", "program": "The DFT code and BoltzTraP2 26.3.1", "known_error": "In our tests on 28 metals, its plasma frequencies missed the measured ones by 13% in the median and were mostly too high, most of all in the magnets Fe and FeSn, at 1.7 and 2.6 times the measured."}, "notes": ["BoltzTraP2 interpolated the bands from 582 irreducible k-points. The sums over the Fermi surface are at 300 K, without spin–orbit coupling. The plasma frequency is Drude's, unscreened. All electrons are taken to have one mean free path λ, which isn't calculated. Correlations that make electrons heavier are left out.", "These are the figures of the magnetic order that is given, and can change much with that order.", "The remaining notes are on the crystal's structure and ground state.", "Without a U, r²SCAN+rVV10 can turn an insulating sulfide or selenide with moments into a metal, as r²SCAN did GaV₄S₈ in our tests, though most such metals had no gap in HSE06 either.", "r²SCAN+rVV10 can give a metal moments that are too large, or that the real one lacks, and can choose the wrong order."], "structure": {"cell": {"a": 6.568, "b": 11.21, "c": 7.691, "beta": 107.53}, "sites": [["Tl", "4g", 0, 0.1748, 0], ["Mn", "2c", 0, 0, 0.5], ["Sb", "4h", 0, 0.3341, 0.5], ["S", "4i", 0.2514, 0, 0.2948], ["S", "8j", 0.2231, 0.1535, 0.6934]], "relaxed_in": "r²SCAN+rVV10", "starting_structure": "a calculated one from the Alexandria database"}, "values": {"plasma_frequency_eV": 1.82, "rms_fermi_velocity_1e5_m_per_s": 2.75, "resistivity_times_mean_free_path_1e-16_ohm_m2": 43.8, "lowest_plasma_frequency_eV": 1.61, "highest_plasma_frequency_eV": 2.05, "resistivity_times_mean_free_path_along_best_axis_1e-16_ohm_m2": 35.9, "resistivity_times_mean_free_path_along_worst_axis_1e-16_ohm_m2": 56.0, "spin_polarisation_of_current_percent": 44}, "ground_state": {"method": "r²SCAN+rVV10", "program": "dft", "energy_above_hull_meV_per_atom": 78, "magnetic_order": "ferromagnetic"}, "notes_on_the_results": {"notes": ["The plasma frequency is 2.05 eV along b, 1.76 at 9° from the normal to the bc plane and 1.61 at 9° from c, with a root mean square of 1.82.", "The resistivity times λ is 35.9 × 10⁻¹⁶ Ω m² along b, 43.9 at 7° from a and 56.0 at 7° from the normal to the ab plane, with a harmonic mean of 43.8.", "The mean plasma frequency is 1.54 eV for the majority spin and 0.96 eV for the minority spin, which add in squares. In these sums the two spins have 0.31 and 0.10 states per eV and atom, with root-mean-square velocities of 2.69 and 2.90 × 10⁵ m/s. With one relaxation time, the current's spin polarisation is 44%, in favour of the majority spin."]}, "run_times": {"this_property": ["r²SCAN+rVV10 single point with band energies, 5 runs (11 atoms, 360 k-points, spin-polarised): from 16 s (bands at 88 k-points) to 91 s (bands at 320 k-points) on 16 vCPUs, summing to 4.2 min.", "BoltzTraP2, band interpolation and Boltzmann transport, 3 runs (11 atoms): from 3 s (7 bands, 88 irreducible k-points) to 4 s (6 bands, 582 irreducible k-points) on 4 vCPUs (Intel Xeon), summing to 10 s.", "Together these used 67 vCPU-minutes."]}}